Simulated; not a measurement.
{"material": "Os(0001) on Ta₃N₅(011) (pseudobrookite structure)", "family": "metal films on covalent crystals", "design": {"metal": "Os(0001)", "substrate": "Ta3N5(011)"}, "interface": "Os(0001) on Ta₃N₅(011) (pseudobrookite structure)", "metal_structure": "hcp", "model": "A clean film on a clean face, at 0 K. It is strained to a common cell with at least six of its atoms to a layer, and never to a smaller one or a multiple of that, even where the two lattices match, so it usually meets the face at many different sites. The work of adhesion is the work to part them, or twice the metal's surface energy if that is less. The contact angle follows from it by the Young–Dupré equation.", "method": "r²SCAN+rVV10 with PAW at 450 eV, in the DFT code. The learned potential PET-MAD searched for the face's reconstruction and the film's placing, and DFT relaxed the lowest that it found, with the ceramic's lower half held and the film's outer layers rigid. There is no dipole correction. Each material's crystal and surface energy, and an insulator's band edges, were calculated once beforehand, and aren't among this design's timed runs.", "check_against_measurements": {"summary": "This method failed its check. The work of adhesion was compared with published wetting, mostly read at second hand. Nearly all is of liquid drops, whose works were divided by 0.78, the median ratio of the liquids' measured tensions to the calculated surface energies. On 27 pairs, changes were 0.65 J/m² off, where 0.45 was allowed and predicting none gives 0.61, and the values were 0.7 J/m² too high on average, perhaps because the measured faces were oxidised. Changes of metal on one crystal were 0.44 off, against 0.70, and changes of crystal 0.92, against 0.36. The angle was not scored, and the height and the barrier are unchecked. Only six of the listed crystals were compared, and no film of Sb, Bi or a compound.", "properties": {}}, "warnings": ["A barrier below about 1 eV may be no barrier at all, since r²SCAN's Fermi level stops near its own conduction edge, which lies up to 0.8 eV below HSE06's."], "work_of_adhesion_J_per_m2": 1.94, "work_to_part_J_per_m2": 1.94, "work_to_part_before_sides_relax_J_per_m2": 2.96, "work_to_part_by_PET_MAD_J_per_m2": 1.44, "given_back_as_sides_relax_J_per_m2": {"film": 0.18, "ceramic": 0.83}, "contact_angle_degrees": 118, "metal_surface_energy_J_per_m2": 3.64, "ceramic_surface_energy_mean_of_both_faces_J_per_m2": 1.81, "first_layer_above_highest_ceramic_atom_angstrom": 1.4, "first_layer_to_nearest_ceramic_atom": {"Os–N": {"least_angstrom": 2.0, "mean_angstrom": 2.71, "film_atoms": 18, "film_atoms_near_the_least": 9, "near_means_within_angstrom": 0.35}, "Os–Ta": {"least_angstrom": 2.64, "mean_angstrom": 3.22, "film_atoms": 18, "film_atoms_near_the_least": 7, "near_means_within_angstrom": 0.35}}, "in_the_top_angstrom_of_a_cell_of_the_bare_face": "2 N and 1 Ta", "area_angstrom2": 112.2, "film_principal_strains": [0.0223, -0.0554], "angle_as_laid_between_film_shortest_in_plane_bond_and_face_shortest_repeat_degrees": 0.0, "k_mesh": [3, 2, 1], "electron_barrier_with_HSE06_edges_eV": 0.45, "ceramic_HSE06_gap_on_its_mesh_eV": 2.29, "barrier_range_over_the_middle_atoms_eV": 0.83, "barrier_definition": "The bulk's HSE06 conduction edge, lined up on the electrostatic potential at the slab's middle atoms, less the slab's r²SCAN+rVV10 Fermi level. The range is the span of those atoms' line-ups. That span is between single sites of a thin, relaxed slab, and isn't the mean's error. In 173 test designs the innermost atoms alone moved the mean by at most about 0.25 eV.", "bulk_HSE06_and_r2SCAN_edges_seconds_on_16_CPUs": 50, "crystals": ["Ta₃N₅ is indexed in Cmcm, with a = 3.869 Å, b = 10.242 Å, c = 10.269 Å, as DFT relaxed it. It started from the Crystallography Open Database's entry 1005006, which PET-MAD relaxed first."], "structure_relaxed_by_PET_MAD": {"cell_angstrom": [[7.737, 0.0, 0.0], [0.0, 14.504, 0.0], [0.0, 0.0, 30.244]], "elements": ["N", "N", "Ta", "Ta", "N", "N", "N", "N", "Ta", "Ta", "N", "N", "Ta", "Ta", "N", "N", "N", "N", "Ta", "Ta", "N", "N", "Ta", "Ta", "N", "N", "N", "N", "Ta", "Ta", "N", "N", "N", "N", "Ta", "Ta", "N", "N", "N", "N", "Ta", "Ta", "N", "N", "Ta", "Ta", "N", "N", "N", "N", "Ta", "Ta", "N", "N", "Ta", "Ta", "N", "N", "N", "N", "Ta", "Ta", "N", "N", "N", "N", "Ta", "Ta", "N", "N", "N", "N", "Ta", "Ta", "N", "N", "Ta", "Ta", "N", "N", "N", "N", "Ta", "Ta", "N", "N", "Ta", "Ta", "N", "N", "N", "N", "Ta", "Ta", "N", "N", "Os", "Os", "Os", "Os", "Os", "Os", "Os", "Os", "Os", "Os", "Os", "Os", "Os", "Os", "Os", "Os", "Os", "Os", "Os", "Os", "Os", "Os", "Os", "Os", "Os", "Os", "Os", "Os", "Os", "Os", "Os", "Os", "Os", "Os", "Os", "Os", "Os", "Os", "Os", "Os", "Os", "Os", "Os", "Os", "Os", "Os", "Os", "Os", "Os", "Os", "Os", "Os", "Os", "Os", "Os", "Os", "Os", "Os", "Os", "Os", "Os", "Os", "Os", "Os", "Os", "Os", "Os", "Os", "Os", "Os", "Os", "Os"], "positions_angstrom": [[3.867, 0.486, 5.5], [7.736, 0.486, 5.5], [1.933, 0.305, 6.056], [5.802, 0.305, 6.056], [7.736, 6.814, 6.424], [3.868, 6.814, 6.424], [1.934, 9.302, 6.699], [5.802, 9.302, 6.699], [7.737, 8.591, 7.091], [3.868, 8.591, 7.091], [1.933, 13.097, 6.981], [5.802, 13.097, 6.981], [1.934, 11.202, 7.47], [5.802, 11.202, 7.47], [7.736, 3.656, 7.608], [3.868, 3.656, 7.608], [7.737, 10.793, 7.864], [3.868, 10.793, 7.864], [1.933, 3.276, 8.118], [5.802, 3.276, 8.118], [1.933, 1.162, 7.839], [5.802, 1.162, 7.839], [7.736, 5.824, 8.02], [3.868, 5.824, 8.02], [1.934, 5.338, 8.497], [5.802, 5.338, 8.497], [7.737, 7.782, 8.84], [3.868, 7.782, 8.84], [1.934, 14.047, 8.973], [5.802, 14.047, 8.973], [1.934, 11.832, 9.39], [5.802, 11.832, 9.39], [7.737, 13.71, 9.492], [3.868, 13.71, 9.492], [7.737, 11.438, 9.862], [3.868, 11.438, 9.862], [1.933, 3.105, 10.029], [5.802, 3.105, 10.029], [7.737, 5.566, 10.435], [3.868, 5.566, 10.435], [1.934, 5.056, 10.703], [5.803, 5.056, 10.703], [0.0, 9.701, 10.712], [3.869, 9.701, 10.712], [0.0, 7.664, 10.85], [3.869, 7.664, 10.85], [1.934, 0.124, 11.139], [5.803, 0.124, 11.139], [1.934, 7.185, 11.331], [5.803, 7.185, 11.331], [-0.002, 14.16, 11.666], [3.868, 14.15, 11.665], [0.003, 12.152, 11.815], [3.87, 12.128, 11.805], [1.918, 2.177, 11.786], [5.817, 2.178, 11.786], [7.737, 1.715, 12.088], [3.868, 1.724, 12.114], [1.924, 4.117, 12.43], [5.829, 4.117, 12.431], [7.737, 10.409, 12.675], [3.868, 10.395, 12.667], [7.735, 8.225, 12.935], [3.866, 8.186, 12.935], [1.927, 10.134, 13.228], [5.806, 10.136, 13.227], [1.924, 7.87, 13.407], [5.813, 7.868, 13.406], [7.734, 14.07, 13.808], [3.869, 14.036, 13.697], [1.894, 1.928, 14.029], [5.842, 1.927, 14.033], [7.74, 1.526, 14.606], [3.87, 1.539, 14.404], [1.774, 6.093, 14.262], [5.95, 6.092, 14.262], [1.922, 4.01, 14.342], [5.818, 4.007, 14.344], [7.735, 11.123, 14.769], [3.865, 11.086, 14.774], [7.738, 3.616, 14.936], [3.868, 3.62, 14.775], [1.967, 10.586, 15.296], [5.764, 10.586, 15.293], [2.041, 8.567, 15.369], [5.691, 8.568, 15.366], [7.736, 13.099, 15.471], [3.867, 13.225, 15.475], [1.971, 12.634, 15.983], [5.763, 12.636, 15.981], [7.758, 0.594, 16.354], [3.864, 0.646, 16.096], [2.057, 6.749, 16.1], [5.667, 6.749, 16.101], [7.732, 6.46, 16.863], [3.862, 6.003, 16.215], [12.87, 22.633, 18.335], [10.327, 22.633, 18.333], [11.597, 20.159, 18.22], [12.888, 17.71, 18.262], [7.73, 22.54, 18.213], [9.004, 20.042, 18.284], [10.311, 17.709, 18.263], [11.598, 15.279, 18.088], [12.949, 12.797, 18.107], [6.457, 20.04, 18.279], [7.731, 17.689, 18.27], [8.986, 15.292, 18.181], [10.248, 12.796, 18.107], [11.599, 24.93, 18.229], [6.47, 15.296, 18.185], [7.73, 12.821, 18.338], [8.995, 24.9, 18.24], [6.464, 24.901, 18.241], [11.598, 23.424, 20.458], [9.006, 23.391, 20.423], [10.31, 20.96, 20.373], [11.598, 18.556, 20.386], [6.453, 23.391, 20.423], [7.729, 20.978, 20.421], [9.024, 18.519, 20.411], [10.32, 16.11, 20.332], [11.598, 13.694, 20.244], [12.886, 20.959, 20.372], [6.435, 18.519, 20.411], [7.73, 16.116, 20.335], [9.043, 13.728, 20.353], [10.308, 25.815, 20.351], [12.877, 16.11, 20.33], [6.416, 13.728, 20.354], [7.729, 25.788, 20.425], [12.887, 25.816, 20.352], [12.888, 22.561, 22.588], [10.309, 22.561, 22.588], [11.598, 20.144, 22.588], [12.888, 17.727, 22.588], [7.73, 22.561, 22.588], [9.019, 20.144, 22.588], [10.309, 17.727, 22.588], [11.598, 15.309, 22.588], [12.888, 12.892, 22.588], [6.44, 20.144, 22.588], [7.73, 17.727, 22.588], [9.019, 15.309, 22.588], [10.309, 12.892, 22.588], [11.598, 24.978, 22.588], [6.44, 15.309, 22.588], [7.73, 12.892, 22.588], [9.019, 24.978, 22.588], [6.44, 24.978, 22.588], [11.598, 23.367, 24.744], [9.019, 23.367, 24.744], [10.308, 20.95, 24.744], [11.598, 18.532, 24.744], [6.44, 23.367, 24.744], [7.729, 20.95, 24.744], [9.019, 18.532, 24.744], [10.308, 16.115, 24.744], [11.598, 13.698, 24.744], [12.888, 20.95, 24.744], [6.44, 18.532, 24.744], [7.729, 16.115, 24.744], [9.019, 13.698, 24.744], [10.308, 25.784, 24.744], [12.888, 16.115, 24.744], [6.44, 13.698, 24.744], [7.729, 25.784, 24.744], [12.888, 25.784, 24.744]]}, "structure_relaxed_by_DFT": {"cell_angstrom": [[7.737, 0.0, 0.0], [0.0, 14.504, 0.0], [0.0, 0.0, 30.244]], "elements": ["N", "N", "Ta", "Ta", "N", "N", "N", "N", "Ta", "Ta", "N", "N", "Ta", "Ta", "N", "N", "N", "N", "Ta", "Ta", "N", "N", "Ta", "Ta", "N", "N", "N", "N", "Ta", "Ta", "N", "N", "N", "N", "Ta", "Ta", "N", "N", "N", "N", "Ta", "Ta", "N", "N", "Ta", "Ta", "N", "N", "N", "N", "Ta", "Ta", "N", "N", "Ta", "Ta", "N", "N", "N", "N", "Ta", "Ta", "N", "N", "N", "N", "Ta", "Ta", "N", "N", "N", "N", "Ta", "Ta", "N", "N", "Ta", "Ta", "N", "N", "N", "N", "Ta", "Ta", "N", "N", "Ta", "Ta", "N", "N", "N", "N", "Ta", "Ta", "N", "N", "Os", "Os", "Os", "Os", "Os", "Os", "Os", "Os", "Os", "Os", "Os", "Os", "Os", "Os", "Os", "Os", "Os", "Os", "Os", "Os", "Os", "Os", "Os", "Os", "Os", "Os", "Os", "Os", "Os", "Os", "Os", "Os", "Os", "Os", "Os", "Os", "Os", "Os", "Os", "Os", "Os", "Os", "Os", "Os", "Os", "Os", "Os", "Os", "Os", "Os", "Os", "Os", "Os", "Os", "Os", "Os", "Os", "Os", "Os", "Os", "Os", "Os", "Os", "Os", "Os", "Os", "Os", "Os", "Os", "Os", "Os", "Os"], "positions_angstrom": [[3.867, 0.486, 5.5], [7.736, 0.486, 5.5], [1.933, 0.305, 6.056], [5.802, 0.305, 6.056], [7.736, 6.814, 6.424], [3.868, 6.814, 6.424], [1.934, 9.302, 6.699], [5.802, 9.302, 6.699], [7.737, 8.591, 7.091], [3.868, 8.591, 7.091], [1.933, 13.097, 6.981], [5.802, 13.097, 6.981], [1.934, 11.202, 7.47], [5.802, 11.202, 7.47], [7.736, 3.656, 7.608], [3.868, 3.656, 7.608], [7.737, 10.793, 7.864], [3.868, 10.793, 7.864], [1.933, 3.276, 8.118], [5.802, 3.276, 8.118], [1.933, 1.162, 7.839], [5.802, 1.162, 7.839], [7.736, 5.824, 8.02], [3.868, 5.824, 8.02], [1.934, 5.338, 8.497], [5.802, 5.338, 8.497], [7.737, 7.782, 8.84], [3.868, 7.782, 8.84], [1.934, 14.047, 8.973], [5.802, 14.047, 8.973], [1.934, 11.832, 9.39], [5.802, 11.832, 9.39], [7.737, 13.71, 9.492], [3.868, 13.71, 9.492], [7.737, 11.438, 9.862], [3.868, 11.438, 9.862], [1.933, 3.105, 10.029], [5.802, 3.105, 10.029], [7.737, 5.566, 10.435], [3.868, 5.566, 10.435], [1.934, 5.056, 10.703], [5.803, 5.056, 10.703], [0.0, 9.701, 10.712], [3.869, 9.701, 10.712], [0.0, 7.664, 10.85], [3.869, 7.664, 10.85], [1.934, 0.124, 11.139], [5.803, 0.124, 11.139], [1.934, 7.185, 11.331], [5.803, 7.185, 11.331], [-0.0, 14.141, 11.688], [3.868, 14.136, 11.669], [-0.001, 12.14, 11.803], [3.868, 12.125, 11.796], [1.917, 2.174, 11.78], [5.819, 2.175, 11.78], [7.737, 1.704, 12.073], [3.868, 1.717, 12.1], [1.917, 4.126, 12.411], [5.822, 4.126, 12.411], [7.736, 10.401, 12.684], [3.868, 10.389, 12.681], [7.736, 8.221, 12.927], [3.868, 8.19, 12.925], [1.929, 10.098, 13.231], [5.807, 10.098, 13.23], [1.926, 7.88, 13.402], [5.81, 7.88, 13.403], [7.737, 14.075, 13.797], [3.869, 14.027, 13.696], [1.897, 1.918, 13.984], [5.839, 1.918, 13.984], [7.736, 1.514, 14.58], [3.868, 1.538, 14.38], [1.778, 6.083, 14.251], [5.953, 6.082, 14.253], [1.917, 4.025, 14.315], [5.82, 4.025, 14.315], [7.736, 11.153, 14.757], [3.868, 11.063, 14.789], [7.737, 3.602, 14.89], [3.868, 3.608, 14.74], [1.959, 10.608, 15.344], [5.776, 10.609, 15.344], [2.062, 8.559, 15.357], [5.67, 8.559, 15.356], [7.737, 13.111, 15.494], [3.868, 13.261, 15.472], [1.983, 12.656, 15.965], [5.753, 12.655, 15.966], [7.735, 0.639, 16.344], [3.866, 0.673, 16.096], [2.034, 6.766, 16.082], [5.692, 6.767, 16.082], [7.732, 6.422, 16.823], [3.863, 6.039, 16.212], [12.872, 22.62, 18.335], [10.327, 22.621, 18.335], [11.6, 20.126, 18.173], [12.887, 17.692, 18.261], [7.731, 22.5, 18.176], [8.993, 19.998, 18.266], [10.312, 17.693, 18.261], [11.6, 15.247, 18.123], [12.945, 12.776, 18.12], [6.469, 19.998, 18.266], [7.731, 17.667, 18.278], [8.987, 15.284, 18.182], [10.254, 12.776, 18.119], [11.599, 24.891, 18.21], [6.475, 15.285, 18.182], [7.73, 12.773, 18.329], [9.01, 24.874, 18.201], [6.451, 24.873, 18.201], [11.599, 23.374, 20.446], [9.004, 23.344, 20.403], [10.311, 20.9, 20.35], [11.6, 18.499, 20.387], [6.457, 23.344, 20.404], [7.731, 20.934, 20.411], [9.032, 18.477, 20.392], [10.318, 16.07, 20.328], [11.599, 13.649, 20.268], [12.888, 20.9, 20.35], [6.43, 18.477, 20.391], [7.731, 16.051, 20.323], [9.033, 13.677, 20.352], [10.312, 25.755, 20.348], [12.881, 16.07, 20.327], [6.428, 13.678, 20.353], [7.731, 25.748, 20.42], [12.887, 25.755, 20.349], [12.889, 22.508, 22.535], [10.31, 22.508, 22.535], [11.599, 20.09, 22.535], [12.889, 17.673, 22.535], [7.731, 22.508, 22.535], [9.02, 20.09, 22.535], [10.31, 17.673, 22.535], [11.599, 15.256, 22.535], [12.889, 12.839, 22.535], [6.441, 20.09, 22.535], [7.731, 17.673, 22.535], [9.02, 15.256, 22.535], [10.31, 12.839, 22.535], [11.599, 24.925, 22.535], [6.441, 15.256, 22.535], [7.731, 12.839, 22.535], [9.02, 24.925, 22.535], [6.441, 24.925, 22.535], [11.599, 23.314, 24.69], [9.02, 23.314, 24.69], [10.31, 20.896, 24.69], [11.599, 18.479, 24.69], [6.441, 23.314, 24.69], [7.73, 20.896, 24.69], [9.02, 18.479, 24.69], [10.31, 16.062, 24.69], [11.599, 13.644, 24.69], [12.889, 20.896, 24.69], [6.441, 18.479, 24.69], [7.73, 16.062, 24.69], [9.02, 13.644, 24.69], [10.31, 25.731, 24.69], [12.889, 16.062, 24.69], [6.441, 13.644, 24.69], [7.73, 25.731, 24.69], [12.889, 25.731, 24.69]]}, "run_times": ["search of a film's placings with PET-MAD (168 atoms): 170 s on 16 vCPUs (AMD EPYC).", "r²SCAN+rVV10 relaxation of a slab, 5 runs (72 to 168 atoms): 52 to 1,925 s each on 16 vCPUs (AMD EPYC, Intel Xeon).", "r²SCAN+rVV10 levels of a slab (168 atoms): 127 s on 16 vCPUs (Intel Xeon)."]}